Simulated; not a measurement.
{"formula": "CsV3O6(SeO3)2", "space_group": "P6_3", "property": "surface energy and band edges", "of": {"face": "(1 1 -2 0)", "termination": "2 O (out of 8 O), with 2 V at 0.58 Å, 6 O (out of 8 O) at 0.87 Å and V at 1.89 Å beneath it as cut"}, "method": {"name": "r²SCAN on a slab", "program": "dft"}, "notes": ["The cut isn't flat, but goes round some atoms.", "The slab is bare and stoichiometric. A learned potential (PET-OMat) chose its cut and starting positions, from which r²SCAN relaxed it.", "The remaining notes are on the crystal's structure and ground state.", "In a chromate or an alkali metal's vanadate, the gap in r²SCAN can be too wide, as four were by 15 to 23% in our tests."], "caution": "Some of these results are doubtful; see the notes after them.", "structure": {"cell": {"a": 7.124, "c": 11.732}, "sites": [["Cs", "2b", "1/3", "2/3", -0.0063], ["V", "6c", 0.1225, 0.3331, 0.3115], ["Se", "2a", 0, 0, 0.0942], ["Se", "2b", "1/3", "2/3", 0.5323], ["O", "6c", 0.0819, 0.5377, 0.2856], ["O", "6c", 0.1164, 0.8663, 0.1572], ["O", "6c", 0.121, 0.8704, 0.8426], ["O", "6c", 0.1995, 0.7834, 0.471]], "relaxed_in": "r²SCAN", "starting_structure": "a measured one from the Crystallography Open Database", "slab": {"atoms": 144, "thickness_A": 14.2, "surface_cell": {"a": 12.34, "b": 11.73, "gamma": 90.0}}}, "values": {"surface_energy_J_per_m2": null, "ionisation_energy_eV": null, "electron_affinity_eV": null}, "ground_state": {"method": "r²SCAN", "program": "dft", "energy_above_hull_meV_per_atom": 0, "magnetic_order": "none"}, "notes_on_the_results": {"notes": ["More than 3.5 Å below the face, neighbouring atoms move 0.6 Å against each other as the slab relaxes, so it may no longer be a piece of this crystal. So its figures are unreliable, and none is given as a value.", "The cut breaks 11.1 Cs–O (3.12 to 3.67 Å) and 8.3 V–O (1.92 to 2.15 Å) bonds per nm², besides 1.4 Cs–O (3.76 Å) contacts, for the two new faces together."], "on_the_method": {"known_error": "None applies, since it gives no value."}}, "run_times": {"this_property": ["The learned potential PET-OMat, first guess at the structure, which DFT may not use (36 atoms): 11 s on 4 vCPUs (Intel Xeon).", "The learned potential PET-OMat, screening and relaxations of candidate slabs, 8 runs: from 9 s (at most 128 atoms) to 14 min (at most 200 atoms, 8 faces) on 16 vCPUs, summing to 37 min.", "r²SCAN single point, 17 runs: from 14 s (72 atoms, 4 k-points, cell with vacuum) to 16 min (144 atoms, 24 k-points, cell with vacuum) on 16 vCPUs, summing to 41 min.", "r²SCAN single point, 5 runs (36 atoms): from 38 s (3×3×3 k-mesh) to 85 s (36 k-points) on 4 vCPUs (Intel Xeon), summing to 4.9 min.", "r²SCAN single point, 3 runs (cell with vacuum): from 7.2 min to 20 min (both of those: 216 atoms, 24 k-points) on 32 vCPUs, summing to 44 min.", "r²SCAN relaxation in a fixed cell, 8 runs (cell with vacuum): from 80 s (108 atoms, 6 k-points, 8 steps) to 6.4 min (144 atoms, 12 k-points, 5 steps) on 16 vCPUs, summing to 26 min.", "r²SCAN single point with band energies, 2 runs (108 atoms, 6 k-points, bands at 14 k-points, cell with vacuum): 84 s to 2.2 min each on 16 vCPUs.", "r²SCAN single point with band energies, 2 runs (36 atoms, bands at 1 k-point): 38 s (18 k-points) and 43 s (32 k-points) on 4 vCPUs (Intel Xeon).", "HSE06 single point with band energies (36 atoms, 32 k-points, bands at 1 k-point): 45 s on 16 vCPUs (AMD EPYC).", "HSE06 single point, 2 runs (72 atoms, 4 k-points, cell with vacuum): 80 s to 2.2 min each on 16 vCPUs (AMD EPYC).", "Together these used 54 vCPU-hours.", "These runs were for 8 cuts of its faces together."]}}